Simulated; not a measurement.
{"what": "Modifying a surface, as before an etch: added HCl, on bare α-MoO₃(010)", "coverage": "9 HCl molecules in the cell, which is 7.0 per nm², or 1 for each (1×1) cell of the unreconstructed face", "series": "The coverage changes, through 1, 2, 4, 7, 9 and 14 in the cell.", "method": "Plane-wave PAW DFT in our DFT code, with a smooth cutoff centred on 570 eV, a Γ-centred 2×2 mesh, a dipole correction, and Gaussian smearing of 0.02 eV, extrapolated to zero. Slabs and gases were relaxed in r²SCAN+rVV10. RPBE, rev-vdW-DF2 and HSE06 are single points on the r²SCAN+rVV10 structures and lattice, and of those only rev-vdW-DF2 has dispersion. The cell keeps the untreated lattice, so a modified layer can be strained. Energies have no zero-point, thermal or spin–orbit terms, and none is a barrier. Each slab's energy had a search for lower electronic states, spin-polarised ones included (a lighter one in HSE06). Each gas is the lowest of a few shapes, in each functional's own lowest spin, which needn't be the measured ground state.", "starting_surface": "Mo₁₈O₅₄, over 129.2 Å². The slab was cut from the bulk crystal, with one double layer of octahedra, of which the lower Mo and two in three of their O are held. The face's indices are those of the setting Pbnm. The slab is one sheet, which is too thin for a step that removes Mo.", "search": "Basin hopping with short anneals, on the learned potentials PET-MAD-XS and PET-MAD-S (1.6), which have no spin, tried 19,509 structures, with the added atoms on the surface, in its bonds and beneath it. From the lowest, 200 more were tried on another learned potential. The lowest structures at a neighbouring coverage (after a further search) and with other added elements were also tried here, first on a learned potential. The structure shown was missed by this coverage's own search, and found by a further search from a neighbouring coverage's lowest. The surface's own atoms could move, but none was added or lost. A structure didn't count if a molecule had come off (but for a hydride that hydrogen bonds hold), if two like added atoms had bonded, if one lay among the held atoms, or if it stood over 6 Å above the starting top. DFT calculated 24 of them and relaxed 21, with PET-MAD-S choosing the optimiser's steps. The lowest in this cell needn't be the real surface's form, nor one that it can reach.", "known_errors": "This surface's values haven't been checked against measurements. On elemental metals, r²SCAN+rVV10 overbound 14 measured adatoms by a mean 12% of their bonds (0.41 eV), and RPBE erred by 5%. Against nine measured enthalpies of reactions among main-group gases, the bare electronic energies were off by a mean 2% (0.16 eV) in r²SCAN+rVV10, 8% in RPBE, 5% in rev-vdW-DF2 and 2% in HSE06. Against four of tungsten's fluorides, which also lack spin–orbit coupling, r²SCAN+rVV10 overbound by a mean 7% (0.9 eV). Removal energies haven't been checked against measurements, and aren't etch rates. They can jump by several eV between coverages, with how well the hole heals. Of about 1,600 whose remaining atoms another calculation also reached, a fifth were over 10% lower with the rest in its lowest known form. RPBE's removal energies can be far below the others'. In one test each on Si, TiN and HfO₂, relaxing the slabs in RPBE at its own volume raised them by 1, 5 and 19% (up to 0.65 eV), which closed under a fifth of that difference. A second search, twice as hard and from another seed, ended over 0.05 eV a cell above or below the first in 3 of 78 plain overlayers, and in 33 of 76 rebuilt layers. Those 33 differed by a median 3% of the mean reaction energy (0.04 eV), and four by over 10%. On the same structures and one k-point, VASP differed from our DFT code by a mean 0.7% in both 173 reaction energies (0.01 eV) and 100 removal energies (0.03 eV). Lower structures can still have been missed. A rebuilt layer's shift of levels depends on the structure that its search ended in, which all the methods share. In 76 such layers a second search moved it by a mean 22% (0.24 eV) in r²SCAN+rVV10, and by up to 2 eV, with a change of sign. It moved 78 plain overlayers' shifts by a mean 4%, and seven of those by 0.05 to 0.5 eV.", "lowest_structure_in_r²SCAN+rVV10": "Back bonds broken in the cell: 8. Added atoms that lie beneath a neighbour, other than H on N, O or a halogen: 3. Atoms other than H, N, O, S and halogens that lie over 1.2 Å from the starting places that they best match: 3 Mo (up to 4.7 Å; 3 lifted by over 1.5 Å, and at most 4.2). Still whole: 0 of the 9 HCl. Formed, and still on the surface: 1 H₂O (1 bonded to an atom of the surface) and 2 H₃O⁺.", "reaction_energies_eV (negative is downhill)": [{"reaction": "HCl(g) → HCl(surface, split or whole)", "mean_from_the_starting_surface": {"r²SCAN+rVV10": -0.42, "RPBE": -0.09, "rev-vdW-DF2": -0.38, "HSE06": -0.25}, "methods_on_its_sign": "they agree", "mean_from_7_to_9_in_the_cell": {"r²SCAN+rVV10": -0.7, "RPBE": 0.02, "rev-vdW-DF2": -0.58, "HSE06": -0.37}}], "taking_off_an_atom": {"about": "The energy to take one atom of the surface into the gas, alone or with ligands from within 5 Å. PET-MAD-S ranked up to 12 unlike atoms that have enough within that reach, mostly with only their own and the nearest others, and DFT relaxed what the easiest of those left behind. That had no further search, so each value is an upper bound on its reaction's energy in this cell. A lone atom was taken from a modified site. Bonds and moves are net changes, since a like atom can drop into the hole. Only these products were tried.", "from_this_surface": [{"leaves_as": "H₂O(g)", "its_unpaired_electrons_in_r²SCAN+rVV10": 0, "energy_eV": {"r²SCAN+rVV10": 0.97, "RPBE": 0.38, "rev-vdW-DF2": 0.85, "HSE06": 0.72}, "methods_on_the_sign": "they agree", "bonds_cut": {"Mo–O": 1, "O–H": 2}, "its_ligands": "It had none of its 2 ligands, and took 2 from other atoms.", "atoms_tried": 5, "largest_move_of_the_rest_Å": 0.99}]}, "the_modified_layer": {"about": "All in r²SCAN+rVV10, as means over each group. For the surface's own atoms, two numbers are the values before and after the modification. Bonds are judged by distance. A back bond joins two of the starting surface's atoms, other than H and terminal groups, and counts as broken once it's 25% longer or another atom has gone into it. ICOHP (more negative for a stronger covalent bond, and not a bond energy) and the bond order ICOBI come from our DFT code's own, still provisional projection, and compare only between bonds of the same elements. Bader's charges are left out where their basins are in doubt. Löwdin's depend on the projection, and show only trends.", "added_atoms": [{"atoms": "6 Cl, bonded to 1 Mo", "height_over_those_Å": 1.54, "Bader_charge_e": -0.44, "Löwdin_charge_e": -0.22, "Cl–Mo": {"length_Å": 2.269, "range_Å": [2.25, 2.31], "ICOHP_eV": -4.82, "ICOBI": 0.89}}, {"atoms": "3 Cl, bonded to 1 Mo, with at least one of those over 0.6 Å above it", "height_over_those_Å": -1.44, "Bader_charge_e": -0.53, "Löwdin_charge_e": -0.34, "Cl–Mo": {"length_Å": 2.379, "range_Å": [2.33, 2.41], "ICOHP_eV": -3.65, "ICOBI": 0.66}}, {"atoms": "9 H, bonded to 1 O", "height_over_those_Å": 0.15, "Bader_charge_e": 0.66, "Löwdin_charge_e": 0.41, "H–O": {"length_Å": 1.004, "range_Å": [0.97, 1.05], "ICOHP_eV": -8.64, "ICOBI": 0.67}}], "lowest_and_highest_added_atom_over_the_starting_top_Å": [-1.79, 4.3], "mean_distance_to_the_nearest_like_added_atom_Å": {"H": 1.79, "Cl": 3.46}, "the_surface's_atoms": [{"atoms": "3 Mo, bonded to 1 Cl of the added atoms", "rise_Å": -0.12, "Bader_charge_e": [2.8, 2.73], "change_of_Löwdin_charge_e": -0.1, "back_bonds_an_atom": {"before": 4.0, "kept": 3.7, "broken": 0.3, "new": {"O": 1.0}}, "kept_back_bonds": {"to": "O", "length_Å": [1.953, 1.912], "ICOHP_eV": [-5.62, -6.56], "ICOBI": [0.781, 0.954]}}, {"atoms": "1 lifted Mo, bonded to 1 Cl of the added atoms", "rise_Å": 4.21, "Bader_charge_e": [2.8, 2.67], "change_of_Löwdin_charge_e": -0.09, "back_bonds_an_atom": {"before": 4.0, "kept": 3.0, "broken": 1.0}, "kept_back_bonds": {"to": "O", "length_Å": [1.956, 1.898], "ICOHP_eV": [-5.71, -6.6], "ICOBI": [0.802, 0.983]}}, {"atoms": "1 lifted Mo, bonded to 2 Cl of the added atoms", "rise_Å": 3.13, "Bader_charge_e": [2.8, 2.62], "change_of_Löwdin_charge_e": -0.19, "back_bonds_an_atom": {"before": 4.0, "kept": 1.0, "broken": 3.0}, "kept_back_bonds": {"to": "O", "length_Å": [1.75, 1.755], "ICOHP_eV": [-9.18, -8.88], "ICOBI": [1.429, 1.387]}}, {"atoms": "1 lifted Mo, bonded to 3 Cl of the added atoms", "rise_Å": 4.19, "Bader_charge_e": [2.8, 2.57], "change_of_Löwdin_charge_e": -0.24, "back_bonds_an_atom": {"before": 4.0, "kept": 1.0, "broken": 3.0}, "kept_back_bonds": {"to": "O", "length_Å": [2.18, 1.818], "ICOHP_eV": [-2.73, -7.19], "ICOBI": [0.293, 1.106]}}, {"atoms": "1 O, bonded to 1 H of the added atoms", "rise_Å": -0.02, "Bader_charge_e": [-1.13, -1.17], "change_of_Löwdin_charge_e": 0.03, "back_bonds_an_atom": {"before": 2.0, "kept": 1.0, "broken": 1.0, "new": {"Mo": 1.0}}, "kept_back_bonds": {"to": "Mo", "length_Å": [1.939, 1.936], "ICOHP_eV": [-5.21, -5.29], "ICOBI": [0.685, 0.733]}}, {"atoms": "1 lifted O, bonded to 2 H of the added atoms", "rise_Å": 3.24, "Bader_charge_e": [-0.96, -1.24], "change_of_Löwdin_charge_e": -0.12, "back_bonds_an_atom": {"before": 2.0, "kept": 0.0, "broken": 2.0}}, {"atoms": "2 O, bonded to 3 H of the added atoms", "rise_Å": -1.26, "Bader_charge_e": [-0.7, -1.23], "change_of_Löwdin_charge_e": -0.19}], "broken_back_bonds_in_the_cell": 8, "held_by_hydrogen_bonds_alone": {"H₃O⁺": 2}}, "levels_eV": {"about": "The edges are the highest filled and lowest empty levels on the mesh, from the vacuum over the top face. The whole slab's are often states of its untreated back, so the upper half's take only levels with a third or more of their weight above about the starting slab's middle, and can jump by 1 eV or more as a level crosses that share. They are a thin slab's, which may be surface states, and aren't the bulk's ionisation energy or electron affinity.", "edges": {"r²SCAN+rVV10": {"before": {"whole_slab": [-8.9, -6.58], "upper_half": [-8.9, -6.58]}, "after": {"whole_slab": [-8.14, -6.25], "upper_half": [-8.14, -6.25]}}, "HSE06": {"before": {"whole_slab": [-9.62, -6.35], "upper_half": [-9.62, -6.35]}, "after": {"whole_slab": [-8.74, -6.07], "upper_half": [-8.74, -6.07]}}}, "rise_of_the_vacuum_level_over_the_held_atoms'_potential": {"r²SCAN+rVV10": -0.67, "RPBE": -0.62, "rev-vdW-DF2": -0.68, "HSE06": -0.66}}, "other_structures": {"others_that_r²SCAN+rVV10_relaxed_to_within_0.01_to_0.2_eV_a_cell": 2, "some_with_other_sites_or_bonds (which needn't be the next lowest)": [{"r²SCAN+rVV10_energy_above_this_one_eV_a_cell": 0.34, "added_atoms": "9 Cl bonded to 1 Mo; 9 H bonded to 1 O. Broken bonds of the surface's own: 6."}, {"r²SCAN+rVV10_energy_above_this_one_eV_a_cell": 2.91, "added_atoms": "9 H bonded to 1 O; 3 Cl bonded to 1 Mo; 3 Cl bonded to 2 Mo; 3 Cl held by hydrogen bonds alone. Broken bonds of the surface's own: 0."}]}, "structure": {"about": "Relaxed in r²SCAN+rVV10, in Cartesian Å, and without its 9 deepest atoms.", "cell": [[11.036, 0.0, 0.0], [0.0, 11.71, 0.0], [0.0, 0.0, 26.0]], "added": ["Cl 2.18 5.86 12.53", "Cl 4.96 1.72 11.05", "Cl 5.99 9.86 10.21", "Cl 0.29 6.80 10.03", "H 3.36 6.63 10.01", "H 3.82 5.25 9.38", "Cl 8.27 0.09 8.68", "Cl 8.22 3.89 8.67", "Cl 8.21 7.72 8.66", "Cl 0.80 3.99 8.54", "Cl 1.90 9.80 8.31", "H 0.91 6.77 8.05", "H 1.15 1.27 7.87", "H 1.82 7.18 6.66", "H 0.15 7.14 6.66", "H 2.12 3.90 6.65", "H 0.14 0.83 6.62", "H 1.77 0.76 6.43"], "others": ["O 1.72 1.10 12.10", "O 11.00 4.08 11.47", "O 2.51 3.36 10.78", "Mo 2.69 1.41 10.77", "Mo 1.31 4.73 10.75", "O 3.33 8.45 10.67", "O 3.25 11.15 10.62", "Mo 3.77 9.74 9.70", "O 3.05 5.82 9.58", "O 1.79 1.23 9.31", "O 4.63 4.00 8.28", "O 4.46 8.32 8.20", "O 4.47 11.37 8.12", "O 0.97 6.70 7.06", "O 0.99 1.30 6.87", "Mo 4.68 4.20 6.61", "O 4.66 1.96 6.57", "O 4.68 5.95 6.50", "O 8.19 9.82 6.48", "Mo 4.54 0.23 6.48", "Mo 4.56 8.14 6.45", "Mo 8.28 8.10 6.45", "Mo 8.37 4.19 6.45", "Mo 8.28 0.31 6.44", "O 8.24 5.91 6.41", "O 8.23 2.02 6.40", "O 4.67 9.81 6.04", "O 10.01 3.93 6.03", "O 9.97 7.85 6.03", "O 6.44 3.88 6.02", "O 9.96 11.71 6.01", "O 2.86 3.88 6.01", "O 6.44 7.77 6.00", "O 6.46 11.69 5.97", "O 2.87 7.77 5.96", "O 2.85 0.02 5.91", "O 8.25 3.91 4.30", "O 8.25 7.83 4.30", "O 8.25 0.02 4.28", "O 4.62 3.90 4.23", "O 4.63 0.04 4.20", "O 4.63 7.79 4.17", "O 0.89 7.76 4.07", "O 0.90 11.68 4.05", "O 0.90 3.86 4.05", "O 2.75 1.87 3.88", "O 2.75 5.77 3.88", "O 2.75 9.67 3.88", "O 6.43 1.87 3.88", "O 6.43 5.77 3.88", "O 6.43 9.67 3.88", "O 10.11 1.87 3.88", "O 10.11 5.77 3.88", "O 10.11 9.67 3.88", "Mo 2.75 3.60 3.66", "Mo 2.75 7.51 3.66", "Mo 2.75 11.41 3.66", "Mo 6.43 3.60 3.66", "Mo 6.43 7.51 3.66", "Mo 6.43 11.41 3.66", "Mo 10.11 3.60 3.66", "Mo 10.11 7.51 3.66", "Mo 10.11 11.41 3.66"]}, "run_times": ["r²SCAN+rVV10 relaxation of the starting surface in our DFT code, with other functionals' single points (72 atoms): 564 s on 16 vCPUs (AMD EPYC).", "r²SCAN+rVV10 relaxations of a gas in our DFT code, with other functionals' single points, 2 runs (2 to 3 atoms): 291 to 800 s each on 8 vCPUs (AMD EPYC).", "relaxations with the treatment undone, on the learned potential PET-MAD-S (1.6): 23 s on 16 vCPUs (Intel Xeon 6975P-C).", "HSE06 single points in our DFT code, from r²SCAN+rVV10's states (72 atoms): 723 s on 32 vCPUs (AMD EPYC 9755).", "basin hopping on the learned potentials PET-MAD-XS and PET-MAD-S (1.6), 6 runs (90 atoms): 2,602 to 3,588 s each on 16 vCPUs (AMD EPYC, Intel Xeon).", "random changes to structures, with no calculation: 5 s on 4 vCPUs (AMD EPYC).", "relaxations with a learned potential, and not DFT, 3 runs (90 atoms): 5 to 19 s each on one shared H100.", "r²SCAN+rVV10 relaxations of a coverage's candidates in our DFT code, with other functionals' single points, 2 runs (90 atoms): 1,253 to 4,527 s each on 16 vCPUs (AMD EPYC, Intel Xeon).", "r²SCAN+rVV10 relaxations of the surfaces that products leave behind, in our DFT code, with other functionals' single points (87 atoms): 1,953 s on 16 vCPUs (Intel Xeon Platinum 8488C).", "HSE06 single points in our DFT code, from r²SCAN+rVV10's states (90 atoms): 68 s on one H100."]}